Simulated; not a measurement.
{"formula": "IrAg2Zn8", "space_group": "Immm", "property": "electric field gradients and quadrupole couplings", "method": {"name": "r²SCAN", "program": "dft", "known_error": "These runs use's own PAW data, which differ from the ground state's."}, "notes": ["The gradients are for atoms at rest. Vzz is the tensor's principal value of largest size. A coupling is the size of eQVzz/h, for the isotope's tabulated quadrupole moment Q (Stone, IAEA, INDC(NDS)-0833, 2021). A site's number counts its element's sites in the structure's order.", "Spin–orbit coupling is left out, which can move the gradients at and beside Ir. In our tests it moved some heavy elements' by next to nothing, and Bi's in Bi₂Se₃ by over half."], "caution": "Some of these results are doubtful; see the notes after them.", "structure": {"cell": {"a": 4.219, "b": 6.751, "c": 11.481}, "sites": [["Ir", "2a", 0, 0, 0], ["Ag", "4i", 0, 0, 0.295], ["Zn", "4h", 0, 0.2108, 0.5], ["Zn", "4j", 0.5, 0, 0.1485], ["Zn", "8l", 0, 0.2953, 0.1386]], "relaxed_in": "r²SCAN", "starting_structure": "a calculated one from the Alexandria database"}, "values": {"sites": {"Ir": {"Vzz_1e21_V_per_m2": -5.98, "asymmetry": 0.43, "Vzz_axis": "along b", "isotope": "191Ir", "quadrupole_coupling_size_MHz": 118, "highest_NQR_line_MHz": 60.8}, "Ag": {"Vzz_1e21_V_per_m2": 3.69, "asymmetry": 0.91}, "Zn1": {"Vzz_1e21_V_per_m2": -1.44, "asymmetry": 0.09, "isotope": "67Zn", "quadrupole_coupling_size_MHz": 4.25, "highest_NQR_line_MHz": 1.27}, "Zn2": {"Vzz_1e21_V_per_m2": 5.45, "asymmetry": 0.52, "isotope": "67Zn", "quadrupole_coupling_size_MHz": 16.1, "highest_NQR_line_MHz": 4.6}, "Zn3": {"Vzz_1e21_V_per_m2": -6.44, "asymmetry": 0.79, "isotope": "67Zn", "quadrupole_coupling_size_MHz": 19.0, "highest_NQR_line_MHz": 5.2}}}, "ground_state": {"method": "r²SCAN", "program": "dft", "energy_above_hull_meV_per_atom": 67, "magnetic_order": "none"}, "notes_on_the_results": {"notes": ["At Ir, a coarser mesh of k-points changes the gradient by 24%.", "By Löwdin's projections in the DFT code, Ir's d orbitals hold 8.63 electrons, and dxy + dx²−y² − (dxz + dyz)/2 − dz² is +0.05, with z along the axis of Vzz. These counts move charge from anions to cations, so they compare only between sites with like neighbours, and to about 0.03 electron. A positive imbalance makes Vzz more positive, but uneven p orbitals, which aren't counted, often outweigh it.", "The gradient at Ir is less sure than the known error says.", "At Ag, Zn1, Zn2 and Zn3, a coarser mesh of k-points may change the gradient by up to a quarter, or by 0.04 × 10²¹ V/m² where it is small.", "Where the asymmetry is near 1, Vzz's sign and axis say little."]}, "run_times": {"this_property": ["r²SCAN single point with electric field gradients (11 atoms, 1,280 k-points): 1.7 min on 4 vCPUs (Intel Xeon).", "r²SCAN single point with electric field gradients on a coarser k-mesh as a check (11 atoms, 540 k-points): 22 s on 4 vCPUs (Intel Xeon).", "r²SCAN single point (11 atoms, 540 k-points): 54 s on 4 vCPUs (Intel Xeon).", "Together these used 12 vCPU-minutes."]}}